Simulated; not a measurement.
{"formula": "CoCrF6", "space_group": "P-1", "property": "magnetic ground state among collinear orders", "method": {"name": "r²SCAN+U (U = 2.3 eV on Co and 1 eV on Cr)", "program": "dft", "known_error": "On oxides and halides with a U in our tests, it told rightly whether a magnet has a net moment or is an antiferromagnet in 158 of 184, missed measured ordered moments by 0.3 μB on average, and gave an order to 10 of 11 that really have none. Its competing phases and elements may have used one too. Put on one zero, their energies agreed within 0.13 meV per atom in nine of ten, but about one magnetic run in fifty ended in another state."}, "notes": ["The moments are spins alone, and a site's is that within a sphere whose radius is about 0.4 of its atom's shortest bond.", "A label such as F3 counts that element's sites, in the structure's order.", "In our tests on five chlorides and bromides, the gap in r²SCAN with a U was up to 1.5 eV too narrow. We have tested no fluoride, whose gap may be several eV too narrow.", "With a U, an order of the d orbitals can distort a crystal far more than it really does."], "caution": "Some of these results are doubtful; see the notes after them.", "values": {"magnetic_order": "ferrimagnetic", "kind_of_order_is_decided_in_this_method": true, "net_moment_μB_per_formula_unit": 1.0, "magnetisation_T": 0.13, "site_moments_μB": {"Co": 3.14, "Cr": -2.32, "F3": 0.07, "F1": 0.08, "F2": 0.09}, "list_of_orders": [{"order": "the ground state's order (spins opposed in all of the Co–Cr pairs at 3.62 Å, none of the Co–Co pairs at 4.91 Å and none at 4.94 Å)", "energy_meV_per_magnetic_atom": -65}, {"order": "spins opposed in 5/6 of the Co–Cr pairs at 3.62 Å, half of the Co–Co pairs at 4.91 Å and none at 4.94 Å", "energy_meV_per_magnetic_atom": -56}, {"order": "spins opposed in 5/6 of the Co–Cr pairs at 3.62 Å, half of the Co–Co pairs at 4.91 Å and half at 4.94 Å", "energy_meV_per_magnetic_atom": -56}, {"order": "parallel spins", "energy_meV_per_magnetic_atom": 0}]}, "structure": {"cell": {"a": 4.873, "b": 4.903, "c": 5.255, "alpha": 62.89, "beta": 62.55, "gamma": 60.7}, "sites": [["Co", "1a", 0, 0, 0], ["Cr", "1h", 0.5, 0.5, 0.5], ["F", "2i", 0.1208, 0.3788, 0.7535], ["F", "2i", 0.2462, 0.8736, 0.257], ["F", "2i", 0.3872, 0.7489, 0.7462]], "relaxed_in": "r²SCAN+U (U = 2.3 eV on Co and 1 eV on Cr)", "starting_structure": "a calculated one, made by putting other elements into a structure from the Materials Project or the Crystallography Open Database and relaxing it with the learned potential PET-OMat"}, "ground_state": {"method": "r²SCAN+U", "program": "dft", "energy_above_hull_meV_per_atom": 0}, "notes_on_the_results": {"notes": ["By their coarse meshes of k-points, the list's energies can be several meV off.", "The crystal's relaxation began in space group R-3 with 8 atoms in the primitive cell, and didn't keep that symmetry.", "Spins are opposed in all of the Co–Cr pairs at 3.60 Å and in none of the Co–Co pairs at 4.87 Å. The pairs that F bridges at over 140° are Co–F–Cr at 3.59 Å (141°) and 3.61 Å (142°), all opposed.", "This is the lowest state found from 16 collinear starts. The list's distances and energies, per Co or Cr atom, are from rougher runs with fewer k-points, on the structure relaxed from parallel spins. With the two compared states relaxed and with the full k-points, this state lies 72 meV per Co or Cr atom below parallel spins. The list leaves out further states, from −55 up.", "The electrons with a U may settle in several states, and this is the lowest that a search found in this cell. The orbitals with a U have less symmetry than the starting structure, and the atoms were free to follow. A run that starts from free atoms' orbitals, with high parallel spins, ends instead in a metal. That lies 70 meV per atom above the lowest state that a search of the orbitals finds, with both on a starting guess that a learned potential had relaxed and DFT hadn't."]}}